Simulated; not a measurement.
{"formula": "Cs2SO4", "space_group": "Pnma", "property": "the optical frequencies, with the atoms that move in each", "method": {"name": "lattice dynamics at Γ, starting from the crystal as relaxed in revPBE", "program": "our DFT code", "run_in": "revPBE", "as_run": ["Our DFT code calculated the vibrations at Γ by perturbation theory in revPBE, for the relaxed crystal."], "in_general": "The harmonic frequencies at the zone centre of the primitive cell are calculated in the ground state's own method and magnetic order, for a metal or an insulator. They leave out the longitudinal shift, anharmonicity and the rest of the zone, so they can't show that a crystal is stable. Against 15 or more crystals' measurements, r²SCAN's and HSE06's highest frequency was typically 2 or 3% off, more if soft. Our DFT code gives the force constants, or VASP the forces on displaced atoms, from which our own scripts take them. The scripts impose the crystal's symmetry and the acoustic sum rule, and find the modes."}, "notes": ["Our DFT code calculated the vibrations at Γ by perturbation theory in revPBE, for the relaxed crystal."], "values": {"lowest_optical_vibration_at_Γ_in_cm⁻¹": 26, "highest_vibration_at_Γ_without_the_longitudinal_shift_in_cm⁻¹": 1072}, "structure": {"cell": {"a": 8.979, "b": 6.414, "c": 11.485}, "sites": [["Cs", "4c", 0.0036, 0.25, 0.1848], ["Cs", "4c", 0.3433, 0.25, 0.9115], ["S", "4c", 0.2579, 0.25, 0.586], ["O", "4c", 0.2041, 0.25, 0.461], ["O", "4c", 0.4252, 0.25, 0.5894], ["O", "8d", 0.1993, 0.0575, 0.6463]], "relaxed_in": "revPBE", "starting_structure": "a measured one from the Crystallography Open Database"}, "notes_on_the_results": {"notes": ["Optical vibrations at Γ in cm⁻¹, each with the element that has the largest share of its kinetic energy: 26 (72% Cs), 29 (91% Cs), 33 (98% Cs), 33 (97% Cs), 35 (61% Cs), 37 (98% Cs), 37 (85% Cs), 38 (95% Cs), 38 (99% Cs), 41 (92% Cs), 43 (97% Cs), 46 (87% Cs), 47 (100% Cs), 49 (57% Cs), 51 (80% Cs), 51 (74% Cs), 51 (89% Cs), 53 (87% Cs), 57 (63% O), 57 (80% O), 58 (93% Cs), 60 (53% O), 64 (81% O), 65 (47% O), 65 (80% Cs), 65 (87% Cs), 66 (70% O), 66 (91% O), 67 (62% O), 67 (59% O), 70 (59% O), 73 (92% O), 75 (92% O), 76 (84% O), 79 (54% O), 81 (72% O), 82 (79% O), 83 (89% O), 85 (92% O), 87 (67% O), 88 (86% O), 88 (90% O), 90 (58% O), 101 (63% O), 113 (56% O), 409 (100% O), 411 (100% O), 412 (100% O), 414 (100% O), 414 (100% O), 415 (100% O), 415 (100% O), 415 (100% O), 566 (79% O), 567 (79% O), 568 (80% O), 568 (79% O), 571 (79% O), 571 (79% O), 571 (79% O), 571 (79% O), 571 (79% O), 572 (80% O), 572 (81% O), 577 (81% O), 899 (100% O), 899 (100% O), 900 (100% O), 900 (100% O), 1009 (53% O), 1015 (53% O), 1021 (53% O), 1022 (53% O), 1023 (53% O), 1023 (53% O), 1023 (53% O), 1038 (54% O), 1050 (54% O), 1054 (53% O), 1056 (54% O), 1072 (54% O). In a polar crystal these are the transverse frequencies.", "Each element's frequency in cm⁻¹, if one of its atoms moved in every primitive cell, all in step, with the other atoms held, as a root mean square over sites and directions: Cs 50, S 752 and O 553. The root mean square of all the frequencies at Γ, with the three acoustic ones as zero, is 506 cm⁻¹."]}, "run_times": {"this_calculation": ["Our DFT code, revPBE DFPT Γ-point phonons with their ground state (28 atoms, 18 k-points): 4.6 min on 16 vCPUs (AMD EPYC)."]}}